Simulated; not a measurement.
{"formula": "Y2MgSe4", "space_group": "Fd-3m", "property": "dielectric response", "method": {"name": "r²SCAN perturbation theory for the field, and r²SCAN+rVV10 finite displacements for the vibrations, at 0 K", "program": "dft", "known_error": "In our tests against measurements, in r²SCAN, electronic permittivities of main-group and closed-shell compounds were typically 4% too high (65 crystals), and static ones under 20 were 4% off (85, mostly measured at room temperature)."}, "notes": ["The indices and the reflectance, at normal incidence, hold well below the gap and above the vibrations, and the polarisability is by Clausius and Mossotti's relation.", "Tensors have x along a and y in the plane of a and b, and a Born tensor is that of the atom at its site's listed position, with a row for each direction of the field.", "The listed frequencies are harmonic, at Γ and transverse, with each degenerate set given once. Stability away from Γ wasn't calculated.", "The remaining notes are on the crystal's structure and ground state.", "The gap in r²SCAN+rVV10 is typically 20 to 30% too narrow, by our tests."], "structure": {"origin_choice": 2, "cell": {"a": 11.588}, "sites": [["Y", "16c", 0, 0, 0], ["Mg", "8b", 0.375, 0.375, 0.375], ["Se", "32e", 0.2459, 0.2459, 0.2459]], "relaxed_in": "r²SCAN+rVV10", "starting_structure": "a calculated one from the Materials Project"}, "values": {"static_permittivity": 12.1, "electronic_permittivity": 5.6, "ionic_permittivity": 6.53, "refractive_index": 2.37, "principal_refractive_indices": [2.366, 2.366, 2.366], "birefringence": 0.0, "reflectance_below_the_gap": 0.165, "electronic_polarisability_Å3_per_formula_unit": 28.1, "static_permittivity_tensor": [[12.1, 0, 0], [0, 12.1, 0], [0, 0, 12.1]], "electronic_permittivity_tensor": [[5.6, 0, 0], [0, 5.6, 0], [0, 0, 5.6]], "born_charges_e": [{"site": "Y", "mean": 3.51, "tensor": [[3.51, 0.61, 0.61], [0.61, 3.51, 0.61], [0.61, 0.61, 3.51]]}, {"site": "Mg", "mean": 2.45}, {"site": "Se", "mean": -2.37, "tensor": [[-2.37, -0.1, -0.1], [-0.1, -2.37, -0.1], [-0.1, -0.1, -2.37]]}], "infrared_active_frequencies_cm-1": [85, 156, 221, 250], "permittivity_that_each_adds": [0.34, 4.53, 0.6, 1.08], "other_optical_frequencies_cm-1": [49, 90, 121, 123, 129, 157, 158, 170, 170, 203, 237, 257], "highest_polar_longitudinal_frequency_cm-1": 292}, "ground_state": {"method": "r²SCAN+rVV10", "program": "dft", "energy_above_hull_meV_per_atom": 7, "magnetic_order": "none"}, "notes_on_the_results": {"notes": ["Of the 6.53 that the ions add to the mean permittivity, 4.53 comes from the vibration at 156 cm⁻¹ (kinetic energy 66% Y and 34% Se), 1.08 from that at 250 cm⁻¹ (83% Mg) and 0.60 from that at 221 cm⁻¹ (66% Y and 34% Se). The lowest vibration that adds 0.1 or more is at 85 cm⁻¹ (62% Se, 26% Y and 12% Mg), and adds 0.34. The polar vibrations' mean frequency, weighted by what each adds and taken over inverse squares, is 158 cm⁻¹.", "The lowest optical vibration's kinetic energy is 51% Se and 49% Y, and the highest one's 78% Mg and 22% Se.", "The structure's symmetry forbids piezoelectricity."]}, "run_times": {"this_property": ["r²SCAN+rVV10 finite-difference Γ-point phonons with their ground state (14 atoms, 4×4×4 k-mesh): 40 s on 16 vCPUs (AMD EPYC).", "r²SCAN DFPT permittivity and Born charges with their ground state (14 atoms, 4×4×4 k-mesh, 4×4×4 k-mesh for the density and further k-points of its own for the field's response): 11 s on 16 vCPUs (AMD EPYC).", "Together these used 14 vCPU-minutes."]}}